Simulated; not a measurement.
{"formula": "Pb2PaCl8", "space_group": "C2/m", "property": "relaxed structure and formation energy", "method": {"name": "r²SCAN+rVV10", "program": "dft", "known_error": "On compounds of Pa to Cm in our tests, with or without rVV10, it missed over 50 measured formation enthalpies by 0.07 to 0.08 eV per atom and 147 volumes by 2.2% on average. Its competing phases and elements may have used any of our builds. Put on one zero, their energies agreed within 0.13 meV per atom in nine of ten, but about one magnetic run in fifty ended in another state."}, "notes": ["The values with spin–orbit coupling rest on a further run, with no atom moved and the spins started along c. All the others leave it out. With Pa to Cm we haven't tested the coupling's effect on the formation energy against measurement, and it can differ much between functionals and between programs.", "The hull is built from a list of measured and predicted phases of these elements, in the same method. Most of those were relaxed by a learned potential and then loosely by DFT, which in a few left the potential's cell as it was.", "In our tests the cohesive energies of Th to Cm missed by up to 1 eV per atom.", "Without spin–orbit coupling, which lowers free atoms of Tl, Pb, Bi and Po, the cohesive energy is too high.", "A label such as Cl1 counts that element's sites, in the structure's order.", "The formation energy is relative to fcc Pb, tetragonal Pa and Cl₂ molecules.", "Our list of phases has no other structure of this formula, so none was compared.", "Few compounds of Pa have been made, so a missing competing phase is likelier than usual.", "A partly filled 5f shell has several states in r²SCAN, and a calculation can end in one that is up to 0.1 eV per atom above the lowest, with another gap and another ranking of the magnetic orders.", "The moments on protactinium are the spins alone, without the orbital moment, which opposes the spin and is usually as large or larger. The real moments on protactinium, and their order, may be quite different, or they may vanish.", "Protactinium has no stable isotope, so this crystal is radioactive.", "Its two gaps alone don't show whether spin–orbit coupling has inverted the bands.", "With spin–orbit coupling a gap in r²SCAN+rVV10 is usually too narrow, unless the bands are inverted, so it needn't be nearer the real one than the gap without.", "r²SCAN+rVV10 can choose the wrong magnetic order, or give one to a crystal that really has none."], "caution": "Some of these results are doubtful; see the notes after them.", "values": {"formation_energy_eV_per_atom": -1.732, "energy_above_hull_meV_per_atom": 110, "cohesive_energy_eV_per_atom": 3.87, "band_gap_eV": 1.23, "gap_is_direct": false, "least_direct_gap_eV": 1.25, "density_g_per_cm3": 4.56, "volume_Å3_per_atom": 30.75, "magnetic_order": "ferromagnetic", "kind_of_order_is_decided_in_this_method": false, "net_moment_μB_per_formula_unit": 1.0, "formation_energy_with_spin_orbit_eV_per_atom": -1.677, "band_gap_with_spin_orbit_eV": 0.81, "dimensions_of_bonding": 1, "is_polar": false, "nearest_neighbours_Å": {"Pb–Cl": 2.6, "Pa–Cl": 2.65}, "neighbours": {"Pb": "8 Cl (1 at 2.60, 3 at 2.91 to 2.98 and 4 at 3.36 to 3.43 Å)", "Pa": "6 Cl (4 at 2.65 and 2 at 2.66 Å) [PaCl₆ octahedron, angles 79 to 101°]", "Cl1": "1 Pa at 2.66 Å and 1 Pb at 2.91 Å", "Cl2": "3 Pb (1 at 2.60 and 2 at 3.36 Å)", "Cl3": "1 Pa at 2.65 Å and 1 Pb at 2.98 Å"}, "shortest_distances_of_other_pairs_Å": {"Pb–Pb": 3.81}, "lowest_mixture_of_other_formulas": [{"formula": "PbCl2", "space_group": "Pnma", "share_of_atoms": 0.545, "formation_energy_eV_per_atom": -1.464, "structure_is_from": "the Materials Project"}, {"formula": "PaCl4", "space_group": "I4_1/amd", "share_of_atoms": 0.455, "formation_energy_eV_per_atom": -2.295, "structure_is_from": "the Materials Project"}], "energy_above_that_mixture_meV_per_atom": 110}, "structure": {"cell": {"a": 13.495, "b": 6.53, "c": 7.684, "beta": 92.5}, "sites": [["Pb", "4i", 0.1406, 0, 0.5352], ["Pa", "2a", 0, 0, 0], ["Cl", "4i", 0.1879, 0, 0.9088], ["Cl", "4i", 0.3133, 0, 0.3982], ["Cl", "8j", 0.042, 0.2573, 0.2589]], "relaxed_in": "r²SCAN+rVV10", "before_relaxation": {"source": "a calculated one from the Alexandria database", "space_group": "C2/m", "cell": {"a": 14.766, "b": 6.72, "c": 7.686, "beta": 92.36}, "sites": [["Pb", "4i", 0.1409, 0, 0.5217], ["Pa", "2a", 0, 0, 0], ["Cl", "4i", 0.171, 0, 0.9035], ["Cl", "4i", 0.3062, 0, 0.4127], ["Cl", "8j", 0.0407, 0.2537, 0.2563]]}}, "notes_on_the_results": {"notes": ["DFT reaches this structure both by itself and after a learned potential has taken the relaxation's first steps. No distortion of lower symmetry was looked for, except any that an order of spins or orbitals brings, so the crystal may be unstable against one.", "Another state ties with parallel spins, which are shown by convention.", "The lowest orders that were compared lie within 1 meV per magnetic atom of each other, so in this method the crystal would order only below about 10 K, if at all, unless other pairs of spins couple more strongly.", "Through its 8 Cl, Pb shares faces with 1 Pb and 1 Pa, edges with 2 Pb and 1 Pa, and corners with 2 Pb. Through its 6 Cl, Pa shares faces with 2 Pb, and edges with 2 Pb.", "The strongest bonds, judged by their lengths, form chains, and the shortest contact between those is Cl–Cl at 3.17 Å.", "The magnetic order is undecided, since the lowest states are too close to rank with confidence.", "The band gap is indirect, from the zone-boundary point k = (0.5, 0.5, 0) to the zone-boundary point k = (1, 0, −0.5). Both edges of the gap belong to the majority spin. The least direct gap within one spin lies at the zone-boundary point k = (1, 0, −0.5). r²SCAN puts the filled 5f levels of protactinium too high and the empty ones too low, so the real gap may be much wider than r²SCAN's, as it was by 1.5 to 2 eV in our tests of three dioxides. Here k is in the reciprocal axes of the conventional cell."]}, "run_times": {"relaxation_and_ground_state": ["The learned potential PET-MAD, first guess at the structure, which DFT may not use (11 atoms): 18 s on 4 vCPUs (AMD EPYC).", "r²SCAN+rVV10 single point, 5 runs (11 atoms, 36 k-points): from 13 s (light settings) to 25 s (spin-polarised) on 4 vCPUs (Intel Xeon), summing to 99 s.", "r²SCAN+rVV10 single point, 14 runs (spin-polarised, light settings): from 7 s (11 atoms, 48 k-points) to 24 s (22 atoms, 50 k-points) on 16 vCPUs (Intel Xeon), summing to 3.5 min.", "r²SCAN+rVV10 relaxation, 6 runs (spin-polarised): from 8 s (11 atoms, 18 k-points, 2 steps) to 55 s (22 atoms, 72 k-points, 2 steps) on 16 vCPUs (Intel Xeon), summing to 2.4 min.", "r²SCAN+rVV10 single point with band energies, 3 runs (11 atoms, spin-polarised): from 12 s (18 k-points, bands at 17 k-points) to 28 s (144 k-points, bands at 33 k-points) on 16 vCPUs (Intel Xeon), summing to 65 s.", "r²SCAN+rVV10+SOC single point with band energies, 2 runs (11 atoms, 18 k-points): 15 s (with a search for the band edges over many further k-points) and 27 s (bands at 17 k-points) on 16 vCPUs (Intel Xeon).", "Together these used 2.2 vCPU-hours."]}}